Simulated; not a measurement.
{"formula": "Rb3MgNp3S8", "space_group": "C2/m", "property": "band gap", "method": {"name": "HSE06, without phonons or spin–orbit coupling", "program": "dft", "known_error": "We have no test on such magnets, and in our tests on four magnetic dioxides of actinides HSE06 missed the measured gap by 0.3 eV on average."}, "notes": ["The least direct gap is taken within one spin.", "HSE06 with spin–orbit coupling isn't set up here for magnets.", "Spin–orbit coupling, which is left out, splits a partly filled f shell, and may change this gap markedly.", "Coordinates of k are in the reciprocal axes of the conventional cell.", "The remaining notes are on the crystal's structure and ground state.", "A partly filled 5f shell has several states in r²SCAN, and a calculation can end in one that is up to 0.1 eV per atom above the lowest, with another gap and another ranking of the magnetic orders.", "The ground state's moments on neptunium are the spins alone, without the orbital moments that spin–orbit coupling brings. The real moments on neptunium, and their order, may be quite different, or they may vanish.", "r²SCAN puts the filled 5f levels of neptunium too high and the empty ones too low, which can close a gap, and then makes its magnetic order unreliable.", "r²SCAN+rVV10 can give a metal moments that are too large, or that the real one lacks, and can choose the wrong order."], "caution": "Some of these results are doubtful; see the notes after them.", "values": {"band_gap_eV": 0.91, "gap_type": "indirect", "valence_top_at": "Γ", "conduction_bottom_at": "zone-boundary point k = (0.5, 0.5, 0)", "least_direct_gap_eV": 0.96, "least_direct_gap_at": "zone-boundary point k = (0.5, 0.5, 0)", "band_gap_with_spin_orbit_eV": null}, "structure": {"cell": {"a": 13.929, "b": 7.992, "c": 9.045, "beta": 121.69}, "sites": [["Rb", "2a", 0, 0, 0], ["Rb", "4e", 0.25, 0.25, 0], ["Mg", "2d", 0, 0.5, 0.5], ["Np", "2c", 0, 0, 0.5], ["Np", "4f", 0.25, 0.25, 0.5], ["S", "4i", 0.2311, 0, 0.693], ["S", "4i", 0.272, 0, 0.3115], ["S", "8j", 0.0183, 0.249, 0.3143]], "relaxed_in": "r²SCAN+rVV10", "starting_structure": "a calculated one from the Alexandria database"}, "ground_state": {"method": "r²SCAN+rVV10", "program": "dft", "energy_above_hull_meV_per_atom": 28, "band_gap_eV": 0.0, "band_gap_with_spin_orbit_eV": 0.0, "magnetic_order": "ferromagnetic", "kind_of_order_is_decided_in_this_method": false}, "notes_on_the_results": {"notes": ["Both edges belong to the majority spin.", "HSE06's state is the lower of two that were found with the d or f orbitals filled differently, by 6 meV per atom.", "The structure was relaxed as a metal's, since r²SCAN+rVV10 leaves it no gap.", "The remaining notes are on the crystal's structure and ground state.", "The magnetic order is undecided, since the lowest states are too close to rank with confidence.", "The magnetic order is in doubt, since the runs that ranked the orders may have filled the orbitals differently.", "Spin–orbit coupling takes the ground state's density of states at the Fermi level from 0.22 to 0.36 per eV per atom."]}, "run_times": {"this_property": ["HSE06 single point with band energies (15 atoms, 36 k-points, bands at 10 k-points, spin-polarised): 24 min on 16 vCPUs (Intel Xeon).", "HSE06 single point with band energies, 2 runs (15 atoms, 36 k-points, spin-polarised): 14 min (bands at 8 k-points) and 16 min (bands at 10 k-points) on 32 vCPUs (Intel Xeon).", "PBEsol+U single point, with its SCF unconverged (15 atoms, 9 k-points, spin-polarised): 99 s on 4 vCPUs (Intel Xeon).", "PBEsol+U single point, 2 runs (15 atoms, 9 k-points, spin-polarised): 31 s to 4.9 min each on 4 vCPUs (Intel Xeon).", "PBEsol+U search for the lowest filling of the orbitals (15 atoms, 9 k-points, spin-polarised, light settings): 7.1 min on 4 vCPUs (Intel Xeon).", "Together these used 23 vCPU-hours."]}}